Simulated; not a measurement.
{"formula": "IrTeSe4", "space_group": "C2/m", "property": "electric field gradients and quadrupole couplings", "method": {"name": "r²SCAN+rVV10", "program": "dft", "known_error": "These runs use's own PAW data, which differ from the ground state's."}, "notes": ["The gradients are for atoms at rest. Vzz is the tensor's principal value of largest size. A coupling is the size of eQVzz/h, for the isotope's tabulated quadrupole moment Q (Stone, IAEA, INDC(NDS)-0833, 2021). A site's number counts its element's sites in the structure's order.", "Spin–orbit coupling is left out, which can move the gradients at and beside Ir and Te. In our tests it moved some heavy elements' by next to nothing, and Bi's in Bi₂Se₃ by over half."], "caution": "Some of these results are doubtful; see the notes after them.", "structure": {"cell": {"a": 12.429, "b": 3.784, "c": 6.773, "beta": 119.91}, "sites": [["Ir", "2a", 0, 0, 0], ["Te", "2d", 0, 0.5, 0.5], ["Se", "4i", 0.1395, 0, 0.8334], ["Se", "4i", 0.3753, 0, 0.7413]], "relaxed_in": "r²SCAN+rVV10", "starting_structure": "a calculated one from the Alexandria database"}, "values": {"sites": {"Ir": {"Vzz_1e21_V_per_m2": 9.16, "asymmetry": 0.82, "Vzz_axis": "at 12° to its shortest bond (to Se)", "isotope": "191Ir", "quadrupole_coupling_size_MHz": 181, "highest_NQR_line_MHz": 99.9}, "Te": {"Vzz_1e21_V_per_m2": 11.5, "asymmetry": 0.24}, "Se1": {"Vzz_1e21_V_per_m2": 10.1, "asymmetry": 0.74}, "Se2": {"Vzz_1e21_V_per_m2": 18.0, "asymmetry": 0.69}}}, "ground_state": {"method": "r²SCAN+rVV10", "program": "dft", "energy_above_hull_meV_per_atom": 56, "magnetic_order": "none"}, "notes_on_the_results": {"notes": ["By Löwdin's projections in the DFT code, Ir's d orbitals hold 7.88 electrons, and dxy + dx²−y² − (dxz + dyz)/2 − dz² is +0.08, with z along the axis of Vzz. These counts move charge from anions to cations, so they compare only between sites with like neighbours, and to about 0.03 electron. A positive imbalance makes Vzz more positive, but uneven p orbitals, which aren't counted, often outweigh it.", "The gradient at Ir is less sure than the known error says.", "At Te, Se1 and Se2, a coarser mesh of k-points may change the gradient by up to a quarter, or by 0.04 × 10²¹ V/m² where it is small.", "Where the asymmetry is near 1, Vzz's sign and axis say little."]}, "run_times": {"this_property": ["r²SCAN+rVV10 single point with electric field gradients (6 atoms, 2,940 k-points): 62 s on 16 vCPUs (Intel Xeon).", "r²SCAN+rVV10 single point with electric field gradients on a coarser k-mesh as a check (6 atoms, 1,536 k-points): 93 s on 4 vCPUs (Intel Xeon).", "r²SCAN+rVV10 single point (6 atoms, 784 k-points): 15 s on 16 vCPUs (AMD EPYC).", "Together these used 27 vCPU-minutes."]}}